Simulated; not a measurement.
{"formula": "Sm3NiAlS7", "space_group": "P6_3", "property": "band gap and magnetic moments under pressure", "method": {"name": "r²SCAN, from cells of slightly less and more volume with the shape and atoms relaxed, at 0 K", "program": "our DFT code", "known_error": "In our tests of r²SCAN on nine mostly stiff crystals without moments, the gap's dE/d ln V was on average 1.0 eV from the measured one and its dE/dP 7 meV per GPa, though a soft crystal's error per GPa can be many times that, and those tests say nothing of a magnet's slopes; none of those tests used our PAW files with 4f in the core."}, "notes": ["With 4f held in the core, the band edges are those of the other electrons, and the real crystal may have a 4f level between them.", "The remaining notes are on the crystal's structure and ground state.", "Sm is calculated as trivalent, with its 4f electrons held in the core, so their moment and levels are left out. Its PAW file is pslibrary's, regenerated with an added f projector that was set by agreement with VASP.", "Sm's empty 4f level may really lie below the conduction band, and narrow the gap.", "r²SCAN can choose the wrong magnetic order, or give one to a crystal that really has none."], "caution": "The crystal's structure or ground state is in some doubt; see the notes after the results.", "structure": {"cell": {"a": 9.74, "c": 6.185}, "sites": [["Sm", "6c", 0.1554, 0.3763, 0], ["Ni", "2a", 0, 0, 0.3268], ["Al", "2b", "1/3", "2/3", 0.4242], ["S", "2b", "1/3", "2/3", 0.784], ["S", "6c", 0.0976, 0.2287, 0.5879], ["S", "6c", 0.0922, 0.5691, 0.276]], "relaxed_in": "r²SCAN", "starting_structure": "a calculated one from the Materials Project"}, "values": {"gap_slope_with_pressure_meV_per_GPa": -24.9, "gap_slope_with_log_volume_eV": 1.65, "least_direct_gap_slope_with_log_volume_eV": 1.23, "log_moment_slope_with_log_volume": 0.1, "hydrostatic_bulk_modulus_GPa": 66.4}, "ground_state": {"method": "r²SCAN", "program": "our DFT code", "energy_above_hull_meV_per_atom": 0, "band_gap_eV": 1.63, "magnetic_order_without_4f_moments": "antiferromagnetic"}, "notes_on_the_results": {"notes": ["With 2% less and more volume (steps of 0.02 in ln V), and the shape and atoms relaxed, in the same magnetic order, the pressure changes by +1.38 and −1.27 GPa, which is a bulk modulus of 66.4 GPa. Each 1% of volume changes a by 0.35% and c by 0.31%.", "The r²SCAN gap changes by −34 meV when squeezed and by +32 meV when stretched, so dE/d ln V is 1.65 eV and dE/dP is −24.9 meV per GPa.", "The least direct gap changes by −25 meV when squeezed and by +24 meV when stretched, so its dE/d ln V is 1.23 eV and its dE/dP is −18.5 meV per GPa.", "The integral of the spin density's size, which is 0.16 μB per atom, changes by −0.21% when squeezed and by +0.20% when stretched, so d ln m/d ln V is 0.10.", "The remaining notes are on the crystal's structure and ground state.", "Without a U, the gap in r²SCAN of a compound with moments on an open d shell can be several times too narrow."]}, "run_times": {"this_property": ["Our DFT code, r²SCAN relaxation in a fixed cell, 5 runs (24 atoms, 96 k-points, spin-polarised): from 62 s (2 steps) to 1.8 min (5 steps) on 16 vCPUs (AMD EPYC), summing to 7.0 min.", "Our DFT code, r²SCAN single point with band energies, 3 runs (24 atoms, 96 k-points, bands at 44 k-points, spin-polarised): 49 to 62 s each on 16 vCPUs (AMD EPYC), summing to 2.8 min.", "Together these used 2.6 vCPU-hours."]}}